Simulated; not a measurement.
{"formula": "NaB(OH)4", "space_group": "P2_1/c", "property": "band gap under pressure", "method": {"name": "r²SCAN+rVV10, from cells of slightly less and more volume with the shape and atoms relaxed, at 0 K", "program": "dft", "known_error": "In our tests of r²SCAN on nine mostly stiff crystals without moments, the gap's dE/d ln V was on average 1.0 eV from the measured one and its dE/dP 7 meV per GPa, though a soft crystal's error per GPa can be many times that."}, "notes": ["Its molecules, chains or layers are only weakly bound to one another, so the modulus, and any slope per GPa, is rough.", "The remaining notes are on the crystal's structure and ground state.", "The gap in r²SCAN+rVV10 is typically 20 to 30% too narrow, by our tests."], "values": {"gap_slope_with_pressure_meV_per_GPa": 118, "gap_slope_with_log_volume_eV": -3.79, "least_direct_gap_slope_with_log_volume_eV": -3.79, "hydrostatic_bulk_modulus_GPa": 32.1}, "structure": {"cell": {"a": 6.071, "b": 10.297, "c": 5.808, "beta": 112.44}, "sites": [["Na", "4e", 0.2438, 0.0205, 0.2521], ["H", "4e", -0.0255, 0.621, 0.9204], ["H", "4e", 0.1349, 0.6903, 0.4295], ["H", "4e", 0.3872, 0.0919, 0.8506], ["H", "4e", 0.489, 0.7521, 0.3599], ["B", "4e", 0.2763, 0.5918, 0.2244], ["O", "4e", 0.1422, 0.5983, 0.3858], ["O", "4e", 0.1421, 0.6458, 0.9747], ["O", "4e", 0.3323, 0.0457, 0.6909], ["O", "4e", 0.4917, 0.161, 0.1657]], "relaxed_in": "r²SCAN+rVV10", "starting_structure": "a measured one from the Crystallography Open Database"}, "ground_state": {"method": "r²SCAN+rVV10", "program": "dft", "energy_above_hull_meV_per_atom": 0, "band_gap_eV": 5.78, "magnetic_order": "none"}, "notes_on_the_results": {"notes": ["With 2% less and more volume (steps of 0.02 in ln V), and the shape and atoms relaxed, the pressure changes by +0.68 and −0.60 GPa, which is a bulk modulus of 32.1 GPa. Each 1% of volume changes a by 0.25%, b by 0.45% and c by 0.25%, and the angles too.", "The r²SCAN+rVV10 gap changes by +77 meV when squeezed and by −75 meV when stretched, so dE/d ln V is −3.79 eV and dE/dP is 117.9 meV per GPa.", "The gap stays direct, so the least direct gap has nearly the same slope.", "The remaining notes are on the crystal's structure and ground state.", "Its volume ends 6% smaller than in the measured structure from which it began. The calculation leaves out thermal and zero-point expansion."]}, "run_times": {"this_property": ["r²SCAN+rVV10 relaxation in a fixed cell, 7 runs (40 atoms, 126 k-points): from 14 s (1 step) to 38 s (6 steps) on 16 vCPUs (AMD EPYC), summing to 3.1 min.", "r²SCAN+rVV10 single point with band energies, 3 runs (40 atoms, 32 k-points, bands at 48 k-points): 10 to 14 s each on 16 vCPUs (AMD EPYC), summing to 35 s.", "Together these used 58 vCPU-minutes."]}}